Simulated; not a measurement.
{"material": "amorphous SiO₂/largely crystalline HfO₂ with an oxide layer of 50% Rb and 50% Zr", "family": "dipole layers between amorphous silica and largely crystalline hafnia", "design": {"dopant": "Rb", "codopant": "Zr", "share": 50}, "added_cations_1e14_per_cm2": {"Rb": 3.63, "Zr": 3.63}, "method": "Learned potentials made this structure. NEP89 quenched the two films, and PET-MAD relaxed them, and then, with every mass set to 25 u, melted the middle of the stack at 5000 K, held it at 3200 K for 4.5 ps, cooled it to 1400 K in 9 ps and then to 100 K, and relaxed it. r²SCAN at 500 eV (PAW, Γ point, dipole correction) then relaxed it for up to 12 steps, towards 0.12 eV/Å. Atoms tagged 0 stayed where the potentials put them, and those tagged 2 moved as one body. The undoped stacks' and crystalline oxides' values were calculated beforehand in the DFT code, with the same PAW files. A threshold shift is the vacuum step of a blank, which is the same stack with a layer of HfO₂, less this stack's.", "check_against_measurements": "This method missed its check: for six elements, differences between mean shifts were 0.32 V off, where 0.25 was allowed and predicting no change gives 0.44. That supports a large change's direction, and not its size. The other quantities are unchecked. No measured shift was compared for Rb. No measured shift was compared for Zr.", "limits": "There is no silicon channel, gate metal or fixed charge, and the layer was put at the interface by hand. The potentials have no explicit long-range electrostatics. PET-MAD's energies favour large dipoles more than r²SCAN's do, so it probably exaggerates differences between layers. The slab's free faces can set its gap. The melt's height is fixed by an assumed volume for each oxide, which the added thickness mostly repeats.", "note": "This is one small glass. Its step scatters from glass to glass by 0.6 to 1.2 V, depending on the layer, so only the mean of many is a prediction. A state's shares are as the DFT code divides it among the atoms, and another division would give other shares.", "zero_of_the_shifts": "The blank only adds HfO₂ to HfO₂, which should shift nothing, yet its vacuum step lies 0.26 ± 0.05 V from that of the stack with no layer, for an unknown cause. So the zero of these shifts is unsure by about that much, and those from the blank were mostly more negative than the measured ones.", "threshold_shift_of_all_cells_V": {"mean": -1.13, "standard_error": 0.084, "cells": 127, "mean_from_the_stack_with_no_layer": -0.869}, "r2SCAN": {"vacuum_step_hafnia_less_silica_eV": -1.505, "slab_gap_eV": 3.833, "highest_filled_state_shares": {"O": 0.93, "Si": 0.05, "Hf": 0.0, "Zr": 0.0, "Rb": 0.02}, "lowest_empty_state_shares": {"O": 0.4, "Si": 0.0, "Hf": 0.59, "Zr": 0.01, "Rb": 0.0}, "threshold_shift_V": -0.015, "largest_force_left_eV_per_angstrom": 0.157, "dopants": {"Rb": {"effective_coordination_number": 6.75, "oxygen_bond_angstrom": 3.038, "share_of_its_oxygens_on_Si": 0.78, "share_of_its_oxygens_on_Hf": 0.28}, "Zr": {"effective_coordination_number": 4.86, "oxygen_bond_angstrom": 2.058, "share_of_its_oxygens_on_Si": 0.53, "share_of_its_oxygens_on_Hf": 0.53}}, "Si_O_Si_bridges": 42, "oxygens_on_one_Si": 13, "O_O_bonds": 0}, "structure_from_the_learned_potentials": {"cell_angstrom": [10.5, 10.5, 29.0], "elements": "O Si O Si O O O Si O O Si Si O O Si Si O Si O Si O O O O O O Si O O Si Si O Si O O O O O O O O O Si O Si Si Si Si O O O O O O O O Si Si O O O O Si Si O O Si O O O O Si O O Hf O Hf O O O O O O O Hf Hf O Hf O O O O O O O O O O O Hf O Hf O O O Hf Hf O Hf O Hf O O O O Hf O O O O O Hf Hf Hf O Hf O Hf O O O O O Hf Hf O Hf Hf Hf O Hf O Hf O O O O Zr O O O Rb Rb O Rb Zr O Zr Zr O O Rb", "tags": "100110101110011100010110001110011100100000011001011110001000101100111110121121111111111222122111222222212111222122212121222111112221211222211122111111111111111111", "positions_angstrom": [[5.266, 4.612, 10.775], [8.084, 5.656, 6.507], [2.458, 1.23, 7.704], [4.724, 3.146, 10.392], [3.937, 6.248, 9.818], [4.621, 7.228, 5.412], [3.175, 2.992, 9.707], [8.967, 0.831, 7.092], [8.339, 4.002, 16.332], [5.705, 7.802, 10.234], [5.103, 6.31, 10.994], [7.81, 8.662, 6.709], [7.625, 8.585, 8.342], [8.707, 4.956, 10.552], [2.716, 7.027, 16.691], [6.505, 8.996, 9.481], [8.011, 5.58, 8.136], [2.859, 3.557, 5.674], [8.404, 7.239, 6.18], [2.36, 7.067, 12.144], [5.014, 1.647, 7.15], [3.42, 2.246, 18.248], [9.051, 6.29, 12.764], [6.356, 9.006, 6.077], [0.539, 3.223, 7.872], [4.599, 8.04, 7.876], [8.056, 6.168, 11.525], [2.113, 8.417, 13.061], [8.194, 9.719, 13.237], [5.016, 5.669, 5.826], [3.93, 6.607, 8.302], [7.105, 9.861, 10.717], [1.253, 7.405, 9.133], [3.95, 6.701, 12.198], [9.648, 1.973, 6.143], [4.716, 5.544, 7.404], [1.26, 1.004, 10.082], [10.43, 6.488, 8.86], [6.643, 5.344, 5.742], [5.637, 10.237, 8.665], [2.336, 6.854, 8.06], [2.965, 3.714, 7.286], [6.07, 1.26, 8.297], [1.326, 5.922, 12.734], [7.181, 3.065, 15.582], [10.417, 3.417, 6.353], [4.815, 8.59, 6.346], [6.381, 2.031, 12.865], [9.85, 0.458, 8.386], [9.667, 10.228, 10.953], [6.893, 3.241, 13.914], [8.401, 7.273, 10.356], [1.747, 7.332, 10.679], [3.967, 4.629, 5.079], [7.546, 1.38, 7.65], [0.984, 8.976, 8.951], [8.226, 10.401, 11.742], [3.644, 0.997, 6.561], [3.87, 9.921, 6.131], [9.304, 4.615, 6.122], [6.528, 6.244, 11.996], [1.226, 3.705, 5.371], [8.947, 6.089, 9.341], [10.424, 5.982, 13.552], [8.76, 9.914, 6.304], [3.258, 1.998, 5.315], [0.235, 10.399, 9.614], [7.73, 1.49, 12.033], [5.812, 2.338, 9.47], [1.887, 8.442, 16.285], [5.07, 2.351, 11.882], [2.073, 2.758, 8.238], [9.638, 2.125, 18.179], [3.268, 9.001, 22.099], [8.384, 3.704, 18.61], [8.787, 9.688, 16.305], [1.516, 7.886, 22.384], [6.727, 4.94, 18.291], [1.47, 7.653, 20.331], [0.61, 0.312, 14.838], [2.963, 7.388, 18.311], [1.564, 10.378, 20.11], [5.017, 2.272, 20.252], [0.226, 10.352, 17.938], [3.438, 0.875, 19.689], [3.372, 6.067, 19.867], [5.293, 10.292, 19.383], [10.267, 10.473, 23.487], [8.515, 4.071, 23.913], [5.014, 4.07, 23.921], [10.42, 7.211, 14.643], [8.518, 1.265, 23.862], [1.518, 9.325, 23.911], [5.843, 9.647, 16.344], [6.838, 2.3, 18.42], [8.558, 2.326, 20.335], [10.266, 9.001, 22.098], [8.515, 9.323, 23.913], [5.016, 6.514, 23.864], [3.268, 5.221, 23.489], [10.263, 1.224, 21.902], [3.268, 10.47, 23.49], [1.513, 6.515, 23.856], [8.544, 5.09, 20.065], [1.512, 1.266, 23.86], [10.244, 0.995, 19.75], [10.303, 6.211, 19.838], [10.459, 7.598, 18.295], [6.766, 10.471, 23.489], [3.269, 3.751, 22.098], [8.514, 2.635, 22.387], [10.245, 4.73, 18.161], [6.762, 3.752, 22.1], [3.268, 1.224, 21.907], [5.017, 9.322, 23.917], [1.732, 3.601, 18.313], [6.761, 6.475, 21.907], [3.23, 9.953, 18.148], [6.764, 9.002, 22.097], [5.068, 4.983, 20.1], [10.266, 6.473, 21.903], [8.515, 7.886, 22.387], [6.765, 5.22, 23.491], [1.538, 8.944, 18.708], [4.938, 7.552, 20.133], [8.647, 8.518, 17.986], [1.104, 2.577, 16.646], [4.93, 8.731, 17.876], [1.519, 4.073, 23.913], [3.267, 6.474, 21.906], [5.02, 1.265, 23.866], [8.551, 7.587, 20.145], [8.518, 6.512, 23.857], [5.141, 3.583, 18.494], [6.75, 6.353, 19.782], [10.267, 3.749, 22.098], [5.016, 7.884, 22.388], [1.518, 2.635, 22.386], [10.267, 5.221, 23.486], [8.604, 6.885, 16.701], [6.869, 0.947, 19.849], [8.46, 10.273, 19.379], [5.015, 2.634, 22.39], [6.765, 1.226, 21.906], [5.929, 0.842, 13.882], [10.213, 4.688, 14.456], [8.032, 1.596, 15.634], [0.966, 8.923, 14.608], [3.443, 4.739, 18.174], [1.55, 5.098, 19.885], [1.37, 2.404, 19.967], [3.602, 1.375, 15.59], [6.237, 6.125, 14.91], [6.727, 7.863, 18.297], [10.443, 2.831, 11.696], [7.256, 10.268, 15.041], [1.666, 5.838, 16.444], [9.988, 5.59, 16.301], [10.157, 1.189, 16.447], [5.745, 3.248, 16.305], [4.251, 7.303, 16.295], [3.552, 10.27, 10.772]]}, "structure_after_r2SCAN": {"cell_angstrom": [10.5, 10.5, 29.0], "elements": "O Si O Si O O O Si O O Si Si O O Si Si O Si O Si O O O O O O Si O O Si Si O Si O O O O O O O O O Si O Si Si Si Si O O O O O O O O Si Si O O O O Si Si O O Si O O O O Si O O Hf O Hf O O O O O O O Hf Hf O Hf O O O O O O O O O O O Hf O Hf O O O Hf Hf O Hf O Hf O O O O Hf O O O O O Hf Hf Hf O Hf O Hf O O O O O Hf Hf O Hf Hf Hf O Hf O Hf O O O O Zr O O O Rb Rb O Rb Zr O Zr Zr O O Rb", "tags": "100110101110011100010110001110011100100000011001011110001000101100111110121121111111111222122111222222212111222122212121222111112221211222211122111111111111111111", "positions_angstrom": [[5.152, 4.521, 10.94], [8.084, 5.656, 6.507], [2.458, 1.23, 7.704], [4.713, 3.072, 10.416], [3.959, 6.137, 9.785], [4.621, 7.228, 5.412], [3.18, 2.952, 9.704], [8.967, 0.831, 7.092], [8.593, 3.51, 16.13], [5.647, 7.788, 10.229], [5.042, 6.252, 11.018], [7.81, 8.662, 6.709], [7.625, 8.585, 8.342], [8.694, 4.921, 10.518], [2.845, 6.805, 16.293], [6.471, 8.956, 9.46], [8.011, 5.58, 8.136], [2.859, 3.557, 5.674], [8.404, 7.239, 6.18], [2.285, 6.998, 12.11], [5.014, 1.647, 7.15], [3.543, 1.852, 17.904], [8.989, 6.21, 12.74], [6.356, 9.006, 6.077], [0.539, 3.223, 7.872], [4.599, 8.04, 7.876], [8.019, 6.122, 11.483], [1.865, 8.23, 13.102], [8.445, 9.458, 13.06], [5.016, 5.669, 5.826], [3.93, 6.607, 8.302], [7.143, 9.769, 10.681], [1.252, 7.412, 9.117], [3.888, 6.694, 12.186], [9.648, 1.973, 6.143], [4.716, 5.544, 7.404], [1.295, 1.01, 10.028], [10.43, 6.488, 8.86], [6.643, 5.344, 5.742], [5.637, 10.237, 8.665], [2.336, 6.854, 8.06], [2.965, 3.714, 7.286], [6.07, 1.26, 8.297], [1.273, 5.732, 12.446], [7.356, 2.664, 15.412], [10.417, 3.417, 6.353], [4.815, 8.59, 6.346], [6.484, 1.764, 12.744], [9.85, 0.458, 8.386], [9.769, 10.111, 10.859], [7.05, 2.938, 13.791], [8.388, 7.246, 10.349], [1.814, 7.379, 10.625], [3.967, 4.629, 5.079], [7.546, 1.38, 7.65], [0.984, 8.976, 8.951], [8.347, 10.236, 11.624], [3.644, 0.997, 6.561], [3.87, 9.921, 6.131], [9.304, 4.615, 6.122], [6.496, 6.203, 11.956], [1.226, 3.705, 5.371], [8.952, 6.075, 9.335], [10.419, 5.73, 13.33], [8.76, 9.914, 6.304], [3.258, 1.998, 5.315], [0.288, 10.39, 9.558], [7.862, 1.309, 11.937], [5.831, 2.364, 9.45], [1.914, 8.189, 16.056], [5.142, 2.149, 11.842], [2.073, 2.758, 8.238], [10.116, 1.958, 18.017], [3.449, 8.566, 21.763], [8.593, 3.322, 18.373], [9.19, 9.121, 15.806], [1.697, 7.451, 22.049], [6.912, 4.493, 18.003], [1.673, 7.229, 19.97], [0.776, 0.226, 14.596], [3.118, 7.027, 17.942], [1.694, 9.942, 19.814], [5.194, 1.858, 19.904], [0.536, 10.201, 17.536], [3.557, 0.515, 19.378], [3.494, 5.691, 19.513], [5.484, 9.88, 19.104], [10.448, 10.038, 23.152], [8.696, 3.636, 23.578], [5.195, 3.635, 23.585], [10.528, 6.786, 14.559], [8.699, 0.83, 23.527], [1.699, 8.89, 23.576], [6.288, 9.211, 16.276], [7.062, 1.896, 18.107], [8.734, 1.885, 20.008], [10.446, 8.566, 21.762], [8.696, 8.888, 23.578], [5.197, 6.079, 23.528], [3.448, 4.786, 23.154], [10.444, 0.789, 21.567], [3.449, 10.035, 23.154], [1.694, 6.08, 23.521], [8.716, 4.705, 19.802], [1.693, 0.831, 23.524], [10.451, 0.578, 19.426], [10.465, 5.891, 19.501], [10.568, 7.355, 18.008], [6.947, 10.036, 23.154], [3.45, 3.316, 21.763], [8.695, 2.2, 22.052], [10.431, 4.461, 17.913], [6.943, 3.317, 21.764], [3.449, 0.789, 21.572], [5.198, 8.887, 23.581], [1.864, 3.221, 18.089], [6.942, 6.04, 21.572], [3.421, 9.586, 17.874], [6.945, 8.568, 21.762], [5.213, 4.603, 19.774], [10.447, 6.038, 21.568], [8.696, 7.451, 22.052], [6.946, 4.785, 23.156], [1.688, 8.605, 18.334], [5.068, 7.18, 19.765], [8.711, 8.058, 17.584], [1.236, 2.58, 16.219], [5.09, 8.322, 17.709], [1.7, 3.638, 23.578], [3.448, 6.039, 21.57], [5.2, 0.83, 23.53], [8.702, 7.199, 19.809], [8.698, 6.077, 23.522], [5.291, 3.174, 18.189], [6.912, 5.894, 19.472], [10.448, 3.314, 21.762], [5.197, 7.449, 22.053], [1.699, 2.2, 22.05], [10.448, 4.786, 23.151], [8.776, 6.353, 16.489], [7.062, 0.529, 19.504], [8.674, 9.91, 18.909], [5.196, 2.199, 22.054], [6.946, 0.791, 21.57], [6.101, 0.509, 13.724], [10.236, 4.328, 14.079], [8.199, 1.193, 15.462], [0.63, 8.753, 14.622], [3.58, 4.339, 17.88], [1.705, 4.682, 19.61], [1.684, 1.948, 19.743], [3.632, 1.098, 15.184], [6.376, 5.734, 14.828], [6.855, 7.33, 17.989], [10.414, 2.75, 11.579], [7.452, 9.904, 14.83], [1.869, 5.559, 16.062], [10.24, 5.145, 15.986], [10.391, 1.138, 16.141], [5.905, 2.868, 16.098], [4.363, 7.154, 15.903], [3.508, 10.147, 10.77]]}, "run_times": ["melt and quench of 2 cells with the learned potential PET-MAD, 64 runs (162 atoms): 2,123 to 4,220 s each on 4 vCPUs (AMD EPYC, Intel Xeon).", "r²SCAN relaxation, 127 runs (162 atoms): 100 to 1,238 s each on 16 vCPUs (AMD EPYC, Intel Xeon).", "HSE06 single point, 4 runs (162 atoms): 411 to 592 s each on 16 vCPUs (AMD EPYC)."]}